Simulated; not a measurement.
{"formula": "Sc8FeAl2", "space_group": "C2/m", "property": "relaxed structure and formation energy", "method": {"name": "r²SCAN", "program": "dft", "known_error": "On magnetic metals in our tests, it missed measured formation enthalpies by 0.08 eV per atom and volumes by 2% on average. Its competing phases and elements may have used any of our builds. Put on one zero, their energies agreed within 0.13 meV per atom in nine of ten, but about one magnetic run in fifty ended in another state."}, "notes": ["A learned potential took the relaxation's first steps, and DFT finished it. No distortion of lower symmetry was looked for, except any that an order of spins or orbitals brings, so the crystal may be unstable against one.", "The hull is built from a list of measured and predicted phases of these elements, in the same method. Most of those were relaxed by a learned potential and then loosely by DFT, which in a few left the potential's cell as it was.", "In our tests the cohesive energies of 22 transition metals missed by 0.4 eV per atom on average, and a compound carries its elements' errors in proportion.", "The states at the Fermi level are averaged over about 0.1 eV.", "A label such as Sc1 counts that element's sites, in the structure's order.", "The formation energy is relative to hcp Sc (ferromagnetic in r²SCAN, unlike the real metal; the moments lower that metal by about 40 meV per Sc atom), ferromagnetic bcc Fe and fcc Al.", "Our list of phases has no other structure of this formula, so none was compared.", "r²SCAN puts the magnetic metals Cr, Fe and Co too low in energy beside many of their compounds, so one that has been made can seem unstable, most of all where that element is among its competing phases. In our tests, the formation energies of CoSb, Co₂P, Zr₂Co, HfCo₂, FeGe, FeSi and Cr₃Si lay about 0.1 to 0.2 eV per atom above measured ones, but those of Pt's alloys with Cr or Fe (CrPt₃, FePt, FePt₃ and Fe₃Pt) lay about as far below.", "r²SCAN can give a metal moments that are too large, or that the real one lacks, and can choose the wrong order."], "caution": "Some of these results are doubtful; see the notes after them.", "values": {"formation_energy_eV_per_atom": -0.153, "energy_above_hull_meV_per_atom": 84, "cohesive_energy_eV_per_atom": 4.16, "band_gap_eV": 0.0, "states_at_fermi_level_per_eV_per_atom": 0.72, "unenhanced_sommerfeld_coefficient_mJ_per_K2_per_mol_of_atoms": 1.7, "density_g_per_cm3": 3.31, "volume_Å3_per_atom": 21.42, "magnetic_order": "ferrimagnetic", "kind_of_order_is_decided_in_this_method": false, "net_moment_μB_per_formula_unit": 0.36, "dimensions_of_bonding": 3, "is_polar": false, "nearest_neighbours_Å": {"Sc–Fe": 2.68, "Sc–Al": 2.84}, "neighbours": {"Sc1": "1 Fe at 2.68 Å, 2 Al at 3.01 Å and 10 Sc at 3.14 to 3.59 Å", "Sc2": "1 Fe at 2.69 Å, 3 Al (2 at 2.84 and 1 at 3.03 Å) and 7 Sc at 3.16 to 3.33 Å", "Sc3": "3 Al (1 at 2.87 and 2 at 3.27 Å) and 9 Sc at 3.12 to 3.34 Å", "Sc4": "2 Fe at 2.79 Å, 9 Sc at 2.99 to 3.59 Å and 2 Al at 3.04 and 3.09 Å", "Fe": "8 Sc (2 at 2.68, 2 at 2.69 and 4 at 2.79 Å) [cube]", "Al": "10 Sc at 2.84 to 3.27 Å"}, "shortest_distances_of_other_pairs_Å": {"Fe–Al": 3.57}, "lowest_mixture_of_other_formulas": [{"formula": "Sc3Al", "space_group": "P6_3/mmc", "share_of_atoms": 0.727, "formation_energy_eV_per_atom": -0.295, "structure_is_from": "the Materials Project"}, {"formula": "ScFe2", "space_group": "Fd-3m", "share_of_atoms": 0.136, "formation_energy_eV_per_atom": -0.164, "structure_is_from": "the Materials Project"}, {"formula": "Sc", "share_of_atoms": 0.136}], "energy_above_that_mixture_meV_per_atom": 84}, "structure": {"cell": {"a": 16.169, "b": 4.725, "c": 6.207, "beta": 96.48}, "sites": [["Sc", "4i", 0.0895, 0, 0.3913], ["Sc", "4i", 0.1597, 0, 0.9159], ["Sc", "4i", 0.2849, 0, 0.373], ["Sc", "4i", 0.4717, 0, 0.2208], ["Fe", "2a", 0, 0, 0], ["Al", "4i", 0.3406, 0, 0.8296]], "relaxed_in": "r²SCAN", "before_relaxation": {"source": "a calculated one from the Alexandria database", "space_group": "C2/m", "cell": {"a": 16.191, "b": 4.713, "c": 6.153, "beta": 96.74}, "sites": [["Sc", "4i", 0.0897, 0, 0.3894], ["Sc", "4i", 0.1525, 0, 0.9166], ["Sc", "4i", 0.2841, 0, 0.3614], ["Sc", "4i", 0.4731, 0, 0.2187], ["Fe", "2a", 0, 0, 0], ["Al", "4i", 0.3343, 0, 0.8256]]}}, "notes_on_the_results": {"notes": ["The magnetic order is undecided, since the lowest states are too close to rank with confidence."]}, "run_times": {"relaxation_and_ground_state": ["The learned potential PET-OMat, first guess at the structure, which DFT may not use (11 atoms): 7 s on 4 vCPUs (Intel Xeon).", "r²SCAN single point, 2 runs (11 atoms): 19 s (200 k-points, light settings) and 20 s (48 k-points, spin-polarised) on 4 vCPUs (AMD EPYC).", "r²SCAN single point, 18 runs (spin-polarised): from 13 s (11 atoms, 192 k-points, light settings) to 89 s (44 atoms, 54 k-points, light settings) on 16 vCPUs (AMD EPYC), summing to 12 min.", "r²SCAN relaxation, 2 runs (spin-polarised): 35 s (11 atoms, 192 k-points, 6 steps) and 95 s (22 atoms, 196 k-points, 5 steps) on 16 vCPUs (AMD EPYC).", "r²SCAN single point with band energies (11 atoms, 392 k-points, bands at 254 k-points, spin-polarised): 42 s on 16 vCPUs (AMD EPYC).", "Together these used 4.0 vCPU-hours."]}}